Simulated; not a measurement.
{"formula": "CsTcO4", "space_group": "Pnma", "property": "Seebeck coefficient against doping and temperature", "of": {"carriers": "holes"}, "method": {"name": "Boltzmann equation at a constant relaxation time, on r²SCAN's bands with spin–orbit coupling", "program": "The DFT code and BoltzTraP2 26.3.1", "known_error": "In our only tests with gaps over 1 eV in r²SCAN, on three oxides and TiCoSb, whose gaps reach 2.2 eV, it fell short of all 14 measured coefficients, typically by a third. Our checks add no k-points between the lines that a note describes, so a value can occasionally be off by several times what they show, above all where many bands cross near an edge, as in a supercell."}, "notes": ["Each mass is that of one parabolic band with as many holes and the same conductivity or Seebeck coefficient.", "The values without an axis are for grains of all orientations side by side.", "While one sign of carrier conducts, the coefficient depends on how the relaxation time changes with energy, and not on its length. The second set of values has scattering in proportion to the density of states, which in doped crystals missed measurements by more, nearly always falling short, and sometimes had the wrong sign.", "Doping only moves the Fermi level in the static crystal's bands, which is crude at 10²¹ per cm³. Phonon drag and polarons are left out, and whether the crystal can be so doped or so heated isn't calculated.", "The remaining notes are on the crystal's structure and ground state.", "The gap in r²SCAN is typically 20 to 30% too narrow, by our tests."], "caution": "Some of these results are doubtful; see the notes after them.", "structure": {"cell": {"a": 5.681, "b": 5.984, "c": 14.335}, "sites": [["Cs", "4c", 0.0286, 0.25, 0.1276], ["Tc", "4c", 0.4523, 0.25, 0.8812], ["O", "4c", 0.1289, 0.25, 0.522], ["O", "4c", 0.1616, 0.25, 0.9145], ["O", "8d", 0.0079, 0.0159, 0.684]], "relaxed_in": "r²SCAN", "starting_structure": "a calculated one from the Materials Project"}, "values": {"net_doping_per_cm3": [1e+18, 1e+19, 1e+20, 1e+21], "seebeck_coefficient_microvolt_per_K": {"300 K": [801, 602, 405, 212], "600 K": [878, 680, 481, 284], "900 K": [915, 717, 518, 320]}, "seebeck_coefficient_with_scattering_by_density_of_states_microvolt_per_K": {"300 K": [742, 544, 346, 154], "600 K": [848, 649, 451, 257], "900 K": [912, 713, 515, 319]}, "seebeck_coefficient_by_axis_microvolt_per_K": {"a": {"300 K": [822, 624, 426, 238], "600 K": [900, 701, 503, 306], "900 K": [926, 728, 530, 331]}, "b": {"300 K": [789, 591, 393, 199], "600 K": [862, 663, 465, 267], "900 K": [904, 706, 508, 310]}, "c": {"300 K": [null, null, null, null], "600 K": [null, null, null, null], "900 K": [null, null, null, null]}}, "conductivity_over_relaxation_time_1e18_per_ohm_m_s": {"300 K": [0.0017, 0.017, 0.17, 1.5], "600 K": [0.00088, 0.0088, 0.088, 0.84], "900 K": [0.00064, 0.0064, 0.064, 0.62]}, "conductivity_over_relaxation_time_by_axis_1e18_per_ohm_m_s": {"a": {"300 K": [0.00067, 0.0067, 0.066, 0.6], "600 K": [0.00042, 0.0042, 0.042, 0.41], "900 K": [0.00033, 0.0033, 0.033, 0.32]}, "b": {"300 K": [0.0038, 0.038, 0.37, 3.3], "600 K": [0.0017, 0.017, 0.17, 1.6], "900 K": [0.0012, 0.012, 0.12, 1.1]}, "c": {"300 K": [null, null, null, null], "600 K": [null, null, null, null], "900 K": [null, null, null, null]}}, "fermi_level_below_the_valence_band_top_eV": {"300 K": [-0.19, -0.13, -0.07, -0.01], "600 K": [-0.44, -0.32, -0.21, -0.08], "900 K": [-0.71, -0.53, -0.35, -0.17]}, "conductivity_mass_in_electron_masses": {"300 K": [17, 17, 17, 19], "600 K": [32, 32, 32, 34], "900 K": [44, 44, 44, 46]}, "seebeck_mass_in_electron_masses": {"300 K": [11, 11, 11, 11], "600 K": [9.8, 9.8, 9.8, 9.7], "900 K": [8.7, 8.7, 8.7, 8.6]}, "highest_power_factor_over_relaxation_time_1e10_W_per_m_K2_s": {"300 K": 6.7, "600 K": 6.8, "900 K": 6.3}, "doping_at_that_power_factor_per_cm3": {"300 K": 1e+21, "600 K": 1e+21, "900 K": 1e+21}, "seebeck_coefficient_at_that_power_factor_microvolt_per_K": {"300 K": 212, "600 K": 284, "900 K": 320}, "gap_of_these_bands_eV": 4.04}, "ground_state": {"method": "r²SCAN", "program": "dft", "energy_above_hull_meV_per_atom": 0, "magnetic_order": "none"}, "notes_on_the_results": {"notes": ["The holes are so heavy that they may hop rather than move in bands, which the calculation assumes.", "The bands have a gap of 4.04 eV, against a gap of 4.04 eV without spin–orbit coupling.", "The sums count the calculated bands' states within 1.2 eV of the band edges, with BoltzTraP2's limit on the Fermi function's argument (fd._FD_XMAX) set to 60. For the second set, our script finds the mean squared velocity at each energy in bins of 0.005 meV, on up to eight randomly shifted k-meshes.", "BoltzTraP2 interpolated the bands from 162 k-points that symmetry leaves distinct, and misses further points near the edges by about 2 meV. The crystal's lattice planes lie up to 14.3 Å apart, so each k-point near a band edge was put on a line of 16 across the zone, at right angles to those planes. As a check, the sums were repeated with lines of half as many, and with a Fourier series that is smoother from one line to the next, each time with other random shifts. That changes the given tables of Seebeck coefficients and conductivities by 5% or less, with a coefficient's size taken as at least 86 μV/K and at most 500. Any that it changes by over 5%, or doesn't give, is null, as is an axis's coefficient wherever its conductivity is. So is any mass or power factor that rests on one, or itself changes by over 10%, or whose best doping isn't settled.", "The highest power factor is sought among the dopings of 10¹⁷ to 10²¹ per cm³ that give the coefficient the carriers' own sign, and leave the Fermi level within 0.5 eV of the gap. At 300, 600 and 900 K it is still rising at one of those limits."]}, "run_times": {"this_property": ["r²SCAN+SOC single point with band energies, 2 runs (24 atoms, 18 k-points): 18 s (bands at 39 k-points) and 32 s (bands at 24 k-points) on 16 vCPUs.", "r²SCAN+SOC single point with band energies (24 atoms, 18 k-points, bands at 137 k-points): 3.4 min on 16 vCPUs (Intel Xeon).", "BoltzTraP2, band interpolation and Boltzmann transport, 3 runs (24 atoms, 32 bands): from 27 s (90 irreducible k-points) to 52 s (162 irreducible k-points) on 4 vCPUs (AMD EPYC), summing to 2.0 min.", "Together these used 75 vCPU-minutes."]}}